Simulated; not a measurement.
{"formula": "Fe2N", "space_group": "P-31m", "property": "dilute substitutional solute", "of": {"solute": "Co"}, "method": {"name": "r²SCAN supercell, relaxed in a fixed cell and corrected for its strain", "program": "dft", "known_error": "In pure non-magnetic metals, plain r²SCAN missed 22 measured heats of solution by 0.13 eV on average and up to 0.5, 32 changes of volume by 0.6 Å³ and up to 3.8, with transition metals' the worst, and 18 bindings with a vacancy by 0.07 eV and up to 0.2, and all three heats at saturation were 0.3 to 0.7 eV too high; no compound was checked; no magnet was checked in this functional."}, "notes": ["One atom of Co took the place of one of Fe or N in a ferrimagnetic supercell of 72 atoms that repeats every 9.5 Å, and the atoms were relaxed in the fixed cell. Each of four unlike sites was calculated.", "An element's sites are numbered in the order in which the structure lists them.", "The remaining notes are on the crystal's structure and ground state.", "r²SCAN can give a metal moments that are too large, or that the real one lacks, and can choose the wrong order."], "caution": "The crystal's structure or ground state is in some doubt; see the notes after the results.", "structure": {"cell": {"a": 4.902, "c": 4.362}, "sites": [["Fe", "6k", 0.3426, 0, 0.2384], ["N", "1a", 0, 0, 0], ["N", "2d", "1/3", "2/3", 0.5]], "relaxed_in": "r²SCAN", "starting_structure": "a calculated one from the Materials Project"}, "values": {"replaces": "Fe", "heat_of_solution_from_its_element_eV": 0.16, "chemical_potential_of_the_replaced_atom_for_that_heat_from_its_element_eV": -0.04, "heat_of_solution_at_saturation_eV": 0.59, "change_of_volume_Å3_per_solute_atom": -0.7, "solute_moment_μB": -1.1}, "ground_state": {"method": "r²SCAN", "program": "dft", "energy_above_hull_meV_per_atom": 108, "magnetic_order": "ferrimagnetic", "kind_of_order_is_decided_in_this_method": false}, "notes_on_the_results": {"notes": ["Its heat of solution on Fe is 0.16 eV, counted from ferromagnetic fcc Co (space group Fm-3m, lower in r²SCAN than its usual form). By these energies the host lies above a mixture of other phases, and so can't grow in equilibrium. The conditions that those would set stand in for its growth, with a chemical potential, counted from the element at 0 K, of −0.04 eV for Fe. Those conditions are richer in its gas than 1 bar at 1000 K, so that limit isn't kept here. The heat would be 0.29 eV on Fe, 2.35 eV on N1 and 2.51 eV on N2. At saturation the heat on Fe is 0.59 eV, with chemical potentials, counted from the elements at 0 K, of −0.43 eV for Co and −0.04 eV for Fe, in equilibrium with solid Fe₈N from the Materials Project, solid FeN from the Materials Project and solid Fe₅Co₃ from the Materials Project. The higher the heat at saturation, the less dissolves. The host lies 108 meV per atom above its competing phases of other formulas, and is taken as level with them for the chemical potentials, which is a convention: setting them by the host and some of those phases could move a heat by many times that much. r²SCAN puts the magnetic metal Co too low in energy beside many of its compounds, so a heat that is counted from it may be some tenths of an eV too high, above all where the solute loses its moment.", "With the Co on Fe, relaxing moves the nearest atoms: 3 N by under 0.01 Å. The Co ends 0.04 Å off the site, and as nearest neighbours has 3 N at 1.92 to 1.95 Å. By the cell's stress and the host's bulk modulus, each atom of Co would shrink the crystal by 0.7 Å³, or 7% of a mean atom's volume. The Co has a moment of 1.10 μB, against the host's. It changes the crystal's net moment by +1.93 μB.", "On Fe the Co would change the volume by −1.1 Å³, has a moment of 1.38 μB along the host's, and has 3 N at 1.96 to 1.99 Å. On N1 it would change the volume by +10.0 Å³, ends 0.66 Å off the site, has a moment of 1.49 μB along the host's, and has 6 Fe at 2.14 to 2.46 Å. On N2 it would change the volume by +11.2 Å³, ends 0.68 Å off the site, has a moment of 1.69 μB along the host's, and has 5 Fe at 2.11 to 2.38 Å.", "No site between the atoms was calculated. Each cell was relaxed again after the Co had been pushed 0.3 Å off its place, so that no symmetry could hold it. That lowered the cell's energy by 0.48 eV for the lone Co on N1 and 0.27 eV for the lone Co on N2, and the results above are for those forms. A lower form may still have been missed. Zero-point motion and the entropy of vibrations are left out.", "The remaining notes are on the crystal's structure and ground state.", "The magnetic order is undecided, since the lowest states are too close to rank with confidence.", "In its magnetic order, a distortion strains the crystal by up to 2.9% and shifts atoms by up to 0.07 Å, which is averaged out in the structure that is given."]}, "run_times": {"this_property": ["Choice of a supercell: 3 s on 16 vCPUs (AMD EPYC).", "r²SCAN single point, 21 runs (spin-polarised): from 16 s (9 atoms, 1,536 k-points) to 18 min (72 atoms, 192 k-points) on 16 vCPUs, summing to 1.7 h.", "r²SCAN relaxation in a fixed cell, 14 runs (72 atoms, 3×3×3 k-mesh, spin-polarised): from 91 s (8 steps) to 12 min (6 steps) on 16 vCPUs, summing to 77 min.", "Together these used 48 vCPU-hours.", "Its runs, timed or not, include those on the perfect crystal, but not any shared ones behind its elements' energies and its competing phases."]}}